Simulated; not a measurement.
{"formula": "Bi2MnF8", "space_group": "C2/m", "property": "band gap and magnetic moments under pressure", "method": {"name": "r²SCAN+U (U = 1.7 eV on Mn), from cells of slightly less and more volume with the shape and atoms relaxed, at 0 K", "program": "dft", "known_error": "In our tests of r²SCAN on nine mostly stiff crystals without moments, the gap's dE/d ln V was on average 1.0 eV from the measured one and its dE/dP 7 meV per GPa, though a soft crystal's error per GPa can be many times that, and those tests say nothing of a magnet's slopes."}, "notes": ["The slopes leave out spin–orbit coupling, which can change them.", "The remaining notes are on the crystal's structure and ground state.", "In our tests on five chlorides and bromides, the gap in r²SCAN with a U was up to 1.5 eV too narrow. We have tested no fluoride, whose gap may be several eV too narrow.", "With spin–orbit coupling a gap in r²SCAN+U is usually too narrow, so it needn't be nearer the real one than the gap without.", "r²SCAN+U can choose the wrong magnetic order, or give one to a crystal that really has none."], "caution": "Some of these results are doubtful; see the notes after them.", "structure": {"cell": {"a": 13.727, "b": 3.931, "c": 5.352, "beta": 110.99}, "sites": [["Bi", "4i", 0.3364, 0, 0.3347], ["Mn", "2a", 0, 0, 0], ["F", "4i", 0.0939, 0, 0.4262], ["F", "4i", 0.1579, 0, 0.9565], ["F", "4i", 0.2879, 0, 0.6938], ["F", "4i", 0.4844, 0, 0.2219]], "relaxed_in": "r²SCAN+U (U = 1.7 eV on Mn)", "starting_structure": "a calculated one from the Alexandria database"}, "values": {"gap_slope_with_pressure_meV_per_GPa": null, "gap_slope_with_log_volume_eV": null, "least_direct_gap_slope_with_log_volume_eV": null, "log_moment_slope_with_log_volume": null, "hydrostatic_bulk_modulus_GPa": null}, "ground_state": {"method": "r²SCAN+U", "program": "dft", "energy_above_hull_meV_per_atom": 44, "band_gap_eV": 4.15, "band_gap_with_spin_orbit_eV": 3.48, "magnetic_order": "antiferromagnetic"}, "notes_on_the_results": {"notes": ["Under pressure the cell's shape doesn't follow smoothly, so the numbers that follow may be far off, and don't count as results. With 2% less and more volume (steps of 0.02 in ln V), and the shape and atoms relaxed, in the same magnetic order, the pressure changes by +2.22 and −1.95 GPa, which is a bulk modulus of 104 GPa. Each 1% of volume changes a by 0.44%, b by 0.18% and c by 0.36%, and the angles too. The r²SCAN+U gap changes by −23 meV when squeezed and by +36 meV when stretched. Those make no single slope. The squeezed side alone gives a dE/d ln V of 1.14 eV and the stretched side 1.80, and neither counts as a result. The least direct gap changes by −25 meV when squeezed and by +40 meV when stretched. Those make no single slope. The squeezed side alone gives a dE/d ln V of 1.27 eV and the stretched side 2.00, and neither counts as a result. The integral of the spin density's size, which is 0.45 μB per atom, changes by −0.04% when squeezed and by +0.03% when stretched, so d ln m/d ln V is 0.02."]}, "run_times": {"this_property": ["r²SCAN+U relaxation in a fixed cell, 11 runs (22 atoms, 150 k-points, spin-polarised): from 26 s (2 steps) to 53 s (6 steps) on 16 vCPUs (AMD EPYC), summing to 7.5 min.", "r²SCAN+U single point with band energies, 3 runs (22 atoms, 150 k-points, bands at 70 k-points, spin-polarised): 22 to 26 s each on 16 vCPUs (AMD EPYC), summing to 72 s.", "Together these used 2.3 vCPU-hours."]}}